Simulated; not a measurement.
{"formula": "RbCdPuBr6", "space_group": "P-31c", "property": "refractive index and optical absorption", "method": {"name": "r²SCAN+rVV10 by independent particles, moved to HSE06's gap, without excitons, local fields, phonons or spin–orbit coupling", "program": "dft", "known_error": "We have no test on magnets, and in our tests on 54 other crystals with direct gaps over 1.2 eV, it missed the refractive index measured below the gap by 3% on average."}, "notes": ["Spin–orbit coupling, which is left out, splits a partly filled f shell, and may change the gap and this spectrum markedly.", "The onsets share the error of HSE06's gap. We have no test on such magnets, and in our tests on four magnetic dioxides of actinides HSE06 missed the measured gap by 0.3 eV on average.", "The remaining notes are on the crystal's structure and ground state.", "A partly filled 5f shell has several states in r²SCAN, and a calculation can end in one that is up to 0.1 eV per atom above the lowest, with another gap and another ranking of the magnetic orders.", "r²SCAN puts the filled 5f levels of plutonium too high and the empty ones too low, so the real gap may be much wider than r²SCAN's, as it was by 1.5 to 2 eV in our tests of three dioxides.", "With spin–orbit coupling a gap in r²SCAN+rVV10 is usually too narrow, so it needn't be nearer the real one than the gap without.", "r²SCAN+rVV10 can choose the wrong magnetic order, or give one to a crystal that really has none."], "caution": "Some of these results are doubtful; see the notes after them.", "values": {"refractive_index_at_long_wavelengths": 1.71, "electronic_permittivity": 2.93, "refractive_index_at_589_nm": 1.74, "refractive_index_at_589_nm_by_polarisation": {"across c": 1.75, "along c": 1.72}, "birefringence_at_long_wavelengths": 0.026, "birefringence_at_589_nm": 0.03, "abbe_number": 40, "onset_of_direct_absorption_at_1_per_μm_eV": 5.14, "onset_above_band_gap_eV": 1.7, "onset_of_direct_absorption_at_10_per_μm_eV": 5.35, "direct_absorption_at_589_nm_per_μm": 0, "efficiency_of_an_ideal_solar_cell_0.5_μm_thick_by_direct_absorption_percent": 0.2}, "structure": {"cell": {"a": 7.339, "c": 14.301}, "sites": [["Rb", "2b", 0, 0, 0], ["Cd", "2c", "1/3", "2/3", 0.25], ["Pu", "2d", "2/3", "1/3", 0.25], ["Br", "12i", 0.0103, 0.3794, 0.1357]], "relaxed_in": "r²SCAN+rVV10", "starting_structure": "a calculated one from the Alexandria database"}, "ground_state": {"method": "r²SCAN+rVV10", "program": "dft", "energy_above_hull_meV_per_atom": 53, "magnetic_order": "ferromagnetic", "kind_of_order_is_decided_in_this_method": false}, "notes_on_the_results": {"notes": ["Every transition is moved up by 2.41 eV, which makes the least direct gap 3.50 eV, as in HSE06. The band gap in HSE06 is 3.45 eV, and without phonons nothing is absorbed between the two.", "The transition across r²SCAN+rVV10's least direct gap, at M, is forbidden or nearly so: its Kane energy 2|p|²/m is under 0.01 eV. No transition at that point up to 3.0 eV higher has a mean Kane energy of 1 eV.", "Direct absorption that is under 1 per μm, but can still matter in a thick piece, begins at the least direct gap of 3.50 eV.", "Some polarisation reaches 1 per μm at 3.78 eV, but from 4.44 to 5.12 eV none does, and only at 5.29 eV do they all. By axis, it is first reached at 3.81 eV across c and 5.27 eV along c. In between, the strongest absorption falls back to 0.00 per μm, at 4.62 eV.", "Up to 10 eV, the mean ε₂, smoothed by 0.1 eV, has peaks of 0.67 at 5.5 eV, 0.79 at 6.3 eV, 2.4 at 7.4 eV and 3.6 at 8.8 eV.", "The shift exceeds the gap that it corrects, so the strength of the absorption near the edge is uncertain. Where that absorption is strong, the index is uncertain too, even at long wavelengths. In a magnet one shift for all transitions is crude, and those within an ion's own shell, which colour many such crystals, are missing. Its magnetic order, with its orbitals, has less symmetry than the given structure, and so adds to any difference between polarisations. Domains, or warmth, would average that part out. With Pu, spin–orbit coupling could lower the edge by anything from almost nothing to about 1.2 eV, and no value from this spectrum is corrected for that. If p, d or f levels of Pu form a band edge, spin–orbit coupling mixes them, which can brighten a weak or forbidden transition, though not one that parity forbids, and can shrink the spread between polarisations. r²SCAN+rVV10 misplaces the f levels of Pu, so the transitions from or to them are unreliable.", "The order of its spins splits polarisations that the given structure makes alike, so the spread of the onsets is unsure, and the birefringence may owe something to that order.", "A weaker band lies below the main absorption, and the onset at 1 per μm may be either's.", "The remaining notes are on the crystal's structure and ground state.", "The ground state's moments on plutonium are the spins alone, without the orbital moments that spin–orbit coupling brings. The real moments on plutonium, and their order, may be quite different, or they may vanish.", "The magnetic order is undecided, since the lowest states are too close to rank with confidence. The spins lie 7.3 Å or more apart and hardly couple, so they would be paramagnetic at all but the lowest temperatures.", "A distortion to a lower symmetry strains the crystal by up to 0.4% and shifts atoms by up to 0.03 Å, which is averaged out in the structure that is given."]}, "run_times": {"this_property": ["HSE06 single point with band energies, 2 runs (18 atoms, 12 k-points, bands at 3 k-points, spin-polarised): 5.3 to 14 min each on 32 vCPUs (Intel Xeon).", "PBEsol+U single point, 2 runs (18 atoms, 4 k-points, spin-polarised): 25 to 36 s each on 4 vCPUs (Intel Xeon).", "PBEsol+U search for the lowest filling of the orbitals (18 atoms, 4 k-points, spin-polarised, light settings): 5.0 min on 4 vCPUs (Intel Xeon).", "r²SCAN+rVV10 single point with independent-particle optics, 2 runs (18 atoms, 60 k-points, spin-polarised): 91 s (1 k-point for the optics, 55 empty bands) and 25 min (137 empty bands, k·p interpolation between the k-points) on 16 vCPUs.", "Together these used 17 vCPU-hours."]}}